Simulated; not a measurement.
{"formula": "K3NdV2O8", "space_group": "P2_1/m", "property": "large polarons", "method": {"name": "r²SCAN, by Fröhlich's model and Feynman's solution of it, from the band masses, the Born charges and the vibrations at Γ", "program": "our DFT code", "known_error": "In our tests on six simple semiconductors and halides, the electrons' coupling lay within 20% of the value that follows from measurements in five (listed by Devreese, arXiv:cond-mat/0004497) and was half of it in CuCl (whose measured phonon we took from memory), and holes, edges of d or f bands and compounds of Pb, Bi or Po weren't tested; none of those tests used our PAW files with 4f in the core."}, "notes": ["With 4f held in the core, the band edges are those of the other electrons, and the real crystal may have a 4f level between them.", "Masses are in electron masses, at the polar phonons' energy from each band edge, and α is the Fröhlich coupling. The model leaves out short-range forces, which can trap a carrier whatever its α.", "Here k is in the reciprocal vectors of the cell that is given.", "The remaining notes are on the crystal's structure and ground state.", "Nd is calculated as trivalent, with its 4f electrons held in the core, so their moment and levels are left out. Its PAW file is pslibrary's, regenerated with an added f projector that was set by agreement with VASP.", "The gap in r²SCAN is usually too narrow, but the 4f levels that are left out, above all Pr's and Tb's, can really lie inside a wide gap, and make the real one narrower still."], "caution": "Some of these results are doubtful; see the notes after them.", "values": {"electron_frohlich_coupling": null, "electron_polaron_binding_meV": null, "electron_polaron_mass_m_e": null, "hole_frohlich_coupling": null, "hole_polaron_binding_meV": null, "hole_polaron_mass_m_e": null, "mean_longitudinal_polar_phonon_meV": null}, "structure": {"cell": {"a": 7.532, "b": 5.927, "c": 9.912, "beta": 90.72}, "sites": [["K", "2e", 0.0052, 0.25, 0.1911], ["K", "2e", 0.3129, 0.25, 0.9198], ["K", "2e", 0.8643, 0.25, 0.5875], ["Nd", "2e", 0.507, 0.25, 0.2921], ["V", "2e", 0.3062, 0.25, 0.5763], ["V", "2e", 0.7416, 0.25, 0.9134], ["O", "2e", 0.2088, 0.25, 0.4196], ["O", "2e", 0.5266, 0.25, 0.5437], ["O", "2e", 0.6726, 0.25, 0.0779], ["O", "2e", 0.9636, 0.25, 0.9073], ["O", "4f", 0.2497, 0.0129, 0.6652], ["O", "4f", 0.3386, 0.5127, 0.1672]], "relaxed_in": "r²SCAN", "starting_structure": "a calculated one from the Materials Project"}, "ground_state": {"method": "r²SCAN", "program": "our DFT code", "energy_above_hull_meV_per_atom": 0, "magnetic_order_without_4f_moments": "none"}, "notes_on_the_results": {"notes": ["A vibration at Γ is imaginary, at 44i cm⁻¹, so the crystal would distort. That vibration's kinetic energy is 73% O, 11% Nd and 10% V.", "ε∞ is 3.22. What follows is for the undistorted crystal, and leaves out any vibration that stays imaginary with the long wave's own field. By the others, 1/ε∞ − 1/ε₀, as a mean over directions, is 0.217. The longitudinal polar modes that screen most lie between 19 and 115 meV. One mean stands for them only roughly. Of all this, only ε∞ counts as a value.", "Electrons, at the zone-boundary point k = (0.5, 0, −0.5): the conductivity mass is 13, and α uses ⟨√m⟩² = 16. Summed over the polar modes, α is 16.32, and with a mean phonon of 44 meV the length √(ħ/2mω) is 2.3 Å. The polaron is bound by 1350 meV, and its mass is 25000. With the band's anisotropy, the coupling is taken to add to the polaron's mass as α = 18.50 would in a round band. By direction and band, the masses run from about 8.5 to 44 or more, so one mass stands for them only roughly. The polaron's binding and mass are unsure, since so strongly coupled a carrier may well trap itself and hop, which a large polaron's model doesn't describe. None of these numbers for the electrons counts as a value, since the crystal would distort.", "Holes, at a point near k = (0, 0.43, 0.5): the conductivity mass is 8.6, and α uses ⟨√m⟩² = 11, over 2 bands. Summed over the polar modes, α is 13.59, and with a mean phonon of 43 meV the length √(ħ/2mω) is 2.9 Å. The polaron is bound by 975 meV, and its mass is 15000. With the band's anisotropy, the coupling is taken to add to the polaron's mass as α = 17.82 would in a round band. The bands' mixing, which is left out, would make the polaron heavier. By direction and band, the masses run from about 3.2 to 49 or more, so one mass stands for them only roughly. The polaron's binding and mass are unsure, since so strongly coupled a carrier may well trap itself and hop, which a large polaron's model doesn't describe. None of these numbers for the holes counts as a value, since the crystal would distort, and since in r²SCAN another valley at a point near k = (0.29, 0, −0.02), or a flat stretch of the band, lies within 0.05 eV of their edge, and the model leaves that out.", "The remaining notes are on the crystal's structure and ground state.", "Learned potentials relaxed some other structures of this formula and put them higher, and DFT didn't calculate them, so one may still be lower."]}, "run_times": {"this_property": ["Our DFT code, r²SCAN DFPT Γ-point phonons, permittivity and Born charges with their ground state (28 atoms, 24 k-points): 39 min on 16 vCPUs (Intel Xeon).", "Our DFT code, r²SCAN single point with band energies, 4 runs (28 atoms, 24 k-points): from 10 s (bands at 10 k-points) to 40 s (bands at 196 k-points) on 16 vCPUs (Intel Xeon), summing to 96 s.", "Together these used 11 vCPU-hours."]}}